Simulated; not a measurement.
{"formula": "BaSrMnTe3", "space_group": "Cmcm", "property": "band gap", "method": {"name": "HSE06, without phonons or spin–orbit coupling, but for the values that name the coupling", "program": "dft", "known_error": "In our tests on eight chalcogenides of divalent manganese, HSE06 missed the measured gap by 0.3 eV on average, and was about 1 eV too narrow in the one oxide."}, "notes": ["Whether the gap is direct is judged in the zone of the magnetic cell, which is twice as large as the crystal's primitive cell and folds its bands.", "That is with the moments along c, and is only an estimate, since a magnet's band edges may be other states in the two methods.", "The remaining notes are on the crystal's structure and ground state.", "r²SCAN+rVV10 can choose the wrong magnetic order, or give one to a crystal that really has none."], "caution": "The crystal's structure or ground state is in some doubt; see the notes after the results.", "structure": {"cell": {"a": 4.623, "b": 15.006, "c": 12.303}, "sites": [["Ba", "4c", 0, 0.2497, 0.25], ["Sr", "4a", 0, 0, 0], ["Mn", "4c", 0, 0.5342, 0.25], ["Te", "4c", 0, 0.9283, 0.25], ["Te", "8f", 0, 0.3557, 0.5755]], "relaxed_in": "r²SCAN+rVV10", "starting_structure": "a calculated one from the Open Quantum Materials Database"}, "values": {"band_gap_eV": 2.13, "gap_type": "indirect", "least_direct_gap_eV": 2.3, "band_gap_with_spin_orbit_eV": 1.94}, "ground_state": {"method": "r²SCAN+rVV10", "program": "dft", "energy_above_hull_meV_per_atom": 28, "band_gap_eV": 1.65, "band_gap_with_spin_orbit_eV": 1.46, "magnetic_order": "antiferromagnetic"}, "notes_on_the_results": {"notes": ["The gap with spin–orbit coupling is HSE06's, less the 0.19 eV that the coupling takes from the gap in r²SCAN+rVV10 on this structure.", "The remaining notes are on the crystal's structure and ground state.", "The ground state's band edges weren't searched for again with spin–orbit coupling, so its gap with that may be too wide."]}, "run_times": {"this_property": ["HSE06 single point with band energies (24 atoms, 12 k-points, bands at 6 k-points, spin-polarised): 93 s on 32 vCPUs (AMD EPYC).", "PBEsol+U single point (24 atoms, 4 k-points, spin-polarised): 14 s on 4 vCPUs (AMD EPYC).", "HSE06 single point (24 atoms, 12 k-points, spin-polarised): 8.3 min on 32 vCPUs (AMD EPYC).", "Together these used 5.3 vCPU-hours."]}}